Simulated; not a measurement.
{"material": "amorphous Ta₆₀Zr₃₂Si₈ oxide", "nominal_atomic_percent": {"O": 69.7, "Si": 2.42, "Ta": 18.18, "Zr": 9.7}, "how_its_cells_were_made": "The learned potential PET-MAD-S 1.6 cooled 6 melts of about 99 atoms (starting temperature 4000 to 4500 K) at 87 to 98 K/ps, with its pressure corrected to DFT's, to 45% of their starting temperature, and then to 300 K in a few ps. VASP, in r²SCAN+rVV10 without spin, then relaxed each glass's atoms and volume at 0 K. Springs kept the hot anions from pairing. So fast a quench leaves more disorder than a real glass has, and the composition may really crystallise or unmix.", "cell": "Number 1 of 6. One cell's values scatter about the glass's.", "atoms_in_the_cell": {"O": 69, "Si": 2, "Ta": 18, "Zr": 10}, "structure": {"method": "A learned potential's quench, last relaxed in r²SCAN+rVV10 by our DFT code.", "cubic_cell_side_angstrom": 11.003, "positions_angstrom": {"O": [[2.64, 0.45, 4.21], [2.5, 10.51, 0.99], [4.39, 8.45, 1.37], [5.59, 3.2, 10.69], [1.81, 9.98, 7.92], [8.33, 10.06, 10.06], [0.46, 9.48, 5.53], [5.91, 1.84, 5.9], [2.96, 2.52, 0.7], [6.61, 10.54, 8.04], [2.83, 5.03, 6.79], [3.84, 9.59, 9.81], [9.09, 6.04, 4.7], [9.9, 10.47, 7.84], [10.2, 4.74, 7.81], [0.7, 3.59, 10.37], [4.22, 10.88, 6.88], [8.5, 1.6, 7.07], [8.06, 2.0, 1.22], [0.03, 8.19, 8.72], [10.54, 3.34, 1.72], [7.07, 5.54, 6.23], [1.57, 5.4, 1.25], [0.61, 3.31, 5.62], [10.08, 8.71, 1.0], [1.36, 6.07, 9.02], [0.81, 10.45, 2.77], [0.84, 10.21, 10.09], [0.1, 7.08, 6.29], [4.69, 2.12, 8.21], [7.07, 4.79, 1.16], [9.99, 0.67, 4.36], [6.56, 6.37, 3.56], [0.73, 1.33, 1.02], [10.77, 8.07, 3.49], [7.54, 7.84, 0.84], [4.32, 0.57, 2.12], [10.22, 1.35, 9.58], [7.63, 5.71, 9.77], [4.18, 4.64, 4.16], [2.2, 1.52, 9.23], [6.1, 8.2, 9.27], [8.93, 9.22, 5.54], [3.31, 2.22, 6.0], [3.39, 7.77, 8.01], [2.01, 2.8, 3.02], [9.68, 0.09, 0.9], [10.09, 6.27, 10.72], [5.78, 8.08, 6.77], [4.43, 5.61, 1.63], [3.27, 4.2, 9.54], [7.56, 1.73, 9.7], [2.94, 8.7, 5.32], [5.52, 2.91, 2.51], [2.12, 7.31, 2.77], [9.16, 3.72, 10.44], [0.84, 1.01, 6.82], [6.39, 10.46, 1.02], [5.19, 5.62, 8.35], [7.07, 4.11, 4.24], [8.5, 9.81, 2.82], [3.29, 6.84, 10.34], [4.8, 0.87, 10.62], [9.45, 6.03, 2.09], [1.46, 8.18, 0.5], [1.22, 5.53, 4.58], [8.64, 7.62, 7.66], [9.15, 3.51, 5.54], [7.08, 3.79, 8.13]], "Si": [[4.57, 1.5, 6.72], [7.53, 5.68, 4.65]], "Ta": [[2.42, 0.92, 2.48], [5.56, 4.73, 2.94], [8.25, 6.12, 0.66], [4.34, 10.18, 0.55], [5.12, 9.18, 8.06], [3.77, 2.44, 9.84], [10.89, 5.05, 9.5], [0.42, 10.13, 0.94], [10.13, 8.56, 7.14], [9.81, 2.06, 0.47], [7.27, 3.72, 9.93], [8.15, 9.65, 0.91], [1.39, 3.53, 1.24], [0.73, 0.49, 8.65], [9.89, 9.78, 4.11], [3.38, 5.79, 8.41], [3.24, 6.97, 1.2], [8.2, 0.32, 8.6]], "Zr": [[0.13, 7.03, 1.75], [1.91, 8.39, 9.39], [2.54, 3.88, 5.14], [1.42, 7.62, 4.71], [7.27, 3.24, 6.21], [6.86, 6.72, 7.98], [2.33, 10.44, 5.95], [10.22, 1.83, 5.89], [6.06, 1.67, 1.14], [10.53, 5.12, 5.75]]}}, "density": {"method": "The volume that VASP's r²SCAN+rVV10 gave after the learned potential's quench.", "known_error": "It was 4% from the measured density (root mean square) in 45 oxide glasses and dense films.", "g_per_cm3": 6.64}, "thermal_conductivity": {"method": "Calculated by the harmonic theory of Allen and Feldman, in r²SCAN+rVV10 without spin, by our plane-wave PAW DFT code. That relaxed the cell's atoms again at its volume, to 0.003 eV/Å, and found its force constants by perturbation theory, at 500 eV and Γ. They were interpolated to 4×4×4 wavevectors, with the long-ranged forces of the Born charges. A mode's diffusivity sums its couplings to the others by the heat flux, and we gave that sum's delta function a Gaussian's standard deviation of 1.1 meV, which is four spacings of the lower half of the modes. The modes have Bose–Einstein statistics, and the structure is frozen at every temperature. Anharmonicity, the long free paths of sound waves, any electrons' heat and a film's interfaces are left out.", "known_error": "It usually reads low, and it failed its check on films. For about 55 bulk oxide glasses at room temperature, it gave a median 0.8 of the measured value, and 0.65 to 1.1 for eight in ten. About a quarter of those were measured as diffusivities, which we multiplied by our own heat capacities. For 19 oxide and nitride films the median was 0.8 too, but that range was 0.5 to 1.6, and it predicted the changes between one laboratory's films no better than assuming none. In–Zn and In–Ga–Zn oxides read 0.45 to 0.75, and no oxide of Hf or Zr could be checked. Other temperatures are nearly unchecked, and the cold values can be much lower still, as Si₃N₄'s was at 100 K.", "at_300_k_w_per_m_k": 0.724, "along_x_y_and_z_at_300_k_w_per_m_k": [0.728, 0.757, 0.688], "by_temperature_w_per_m_k": {"100 K": 0.365, "150 K": 0.5, "200 K": 0.599, "250 K": 0.671, "300 K": 0.724, "400 K": 0.794, "500 K": 0.834, "600 K": 0.86}}, "dielectric_response": {"method": "Perturbation theory in r²SCAN+rVV10 by our DFT code, on a shifted 2×2×2 mesh, with the ions' part from the harmonic modes at Γ. One soft mode can dominate that part in a cell.", "known_error": "These weren't themselves checked against measurements. In 356 oxide cells both constants were a median 2% above those of a method in VASP, whose static constant erred by about 25% against measured oxides. That one was 1.6 to 1.8 times too high for five of nine films with much La or Zr, and only 0.4 to 0.6 of the four highest measured constants, those of Nb₂O₅, SrTa₂O₆, LaLuO₃ and a bismuth borate.", "electronic_dielectric_constant": 4.25, "static_dielectric_constant": 21.7, "mean_born_charges_e": {"O": -2.46, "Si": 3.64, "Ta": 6.08, "Zr": 5.32}}, "run_times": ["r²SCAN+rVV10 relaxation, perturbation theory with a field and Allen–Feldman sums in our DFT code (99 atoms): 630 s on 16 vCPUs (AMD EPYC)."]}